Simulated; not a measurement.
{"formula": "Rb3Sc2NpS6", "space_group": "C2/m", "property": "effective masses", "method": {"name": "r²SCAN+rVV10 without spin–orbit coupling or phonons, as the bare bands' conductivity masses, averaged over each edge's carriers at 300 K", "program": "The DFT code and BoltzTraP2 26.3.1"}, "notes": ["A carrier's mass is the harmonic mean over directions.", "The distance to the next band is the least at one k-point, among the states within 0.1 eV of the edge.", "The moments are held in their order, which a real crystal may have lost at 300 K. Another order, even of nearly the same energy, can halve or double a heavy mass.", "Values are capped at 50 mₑ. A heavier mass is only rough, and the interpolation's noise can make it far too light.", "In reality an actinide's 5f bands are much changed by spin–orbit coupling and by correlation, which are left out, so the figures for any edge that is made of them are only a rough guide.", "The remaining notes are on the crystal's structure and ground state.", "A partly filled 5f shell has several states in r²SCAN, and a calculation can end in one that is up to 0.1 eV per atom above the lowest, with another gap and another ranking of the magnetic orders.", "The ground state's moments on neptunium are the spins alone, without the orbital moments that spin–orbit coupling brings. The real moments on neptunium, and their order, may be quite different, or they may vanish.", "r²SCAN puts the filled 5f levels of neptunium too high and the empty ones too low, so the real gap may be much wider than r²SCAN's.", "r²SCAN+rVV10 can choose the wrong magnetic order, or give one to a crystal that really has none."], "caution": "Some of these results are doubtful; see the notes after them.", "structure": {"cell": {"a": 6.841, "b": 11.821, "c": 7.913, "beta": 106.64}, "sites": [["Rb", "2a", 0, 0, 0], ["Rb", "4g", 0, 0.3366, 0], ["Sc", "4h", 0, 0.1662, 0.5], ["Np", "2d", 0, 0.5, 0.5], ["S", "4i", 0.2108, 0, 0.6875], ["S", "8j", 0.2397, 0.3244, 0.6889]], "relaxed_in": "r²SCAN+rVV10", "starting_structure": "a calculated one from the Alexandria database"}, "values": {"electron_mass_mₑ": 0.74, "electron_masses_by_direction_mₑ": {"at 4° from a": 0.63, "along b": 0.73, "at 4° from the normal to the ab plane": 0.91}, "electron_density_of_states_mass_mₑ": 1.2, "effective_density_of_conduction_states_at_300_K_per_cm3": 3.3e+19, "distance_to_the_next_conduction_band_of_its_spin_eV": 0.04, "hole_mass_mₑ": 14, "hole_masses_by_direction_mₑ": {"along a": 5.1, "normal to the ab plane": "over 50", "along b": "over 50"}, "hole_density_of_states_mass_mₑ": 10, "effective_density_of_valence_states_at_300_K_per_cm3": 7.9e+20, "distance_to_the_next_valence_band_of_its_spin_eV": 0.12}, "ground_state": {"method": "r²SCAN+rVV10", "program": "dft", "energy_above_hull_meV_per_atom": 14, "magnetic_order": "antiferromagnetic"}, "notes_on_the_results": {"notes": ["Holes: 5.10 mₑ along a, 120 normal to the ab plane and 230 along b, with a harmonic mean of 14.4. Their density-of-states mass, with all bands and valleys, is 9.99 mₑ. At the edge's own wavevector, the next band of its spin lies 0.19 eV lower. Among the states within 0.1 eV of the edge, that vertical distance falls to about 0.12 eV.", "The gap of these bands, 0.74 eV, is well under HSE06's, 1.77, so their edges may be other states than the real ones, or have other shapes.", "The magnetic cell is twice as large as the crystal's primitive cell. That folds the bands, so the next band can be the same one, brought from another wavevector."], "on_the_method": {"known_error": "We have no test on magnets or on bands as narrow as its holes', whose masses depend strongly on the functional, and whose real carriers often hop as small polarons."}}, "run_times": {"this_property": ["r²SCAN+rVV10 single point with band energies, 6 runs (24 atoms, 90 k-points, spin-polarised): from 2.1 min (bands at 1 k-point) to 17 min (bands at 320 k-points) on 16 vCPUs (Intel Xeon), summing to 39 min.", "BoltzTraP2, band interpolation and Boltzmann transport (24 atoms, 18 bands, 472 irreducible k-points): 4 s on 4 vCPUs (AMD EPYC).", "Together these used 10 vCPU-hours."]}}